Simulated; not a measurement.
{"material": "A free film of polar orthorhombic (Pca2₁) Hf0.5Zr0.5O2 with (100) faces, 6 layers of cations thick, in a 1×2 cell, at its crystal's own lattice, bare, doped with 1 × (1 La for Hf and 1 F for O) in the cell", "series": ["A free film of polar orthorhombic (Pca2₁) Hf0.5Zr0.5O2 with (100) faces, 6 layers of cations thick, in a 1×2 cell, at its crystal's own lattice, bare, doped with 1 × (a dopant's neutral group) in the cell. What changes is the dopant.", "A free film of Hf0.5Zr0.5O2, 6 layers of cations thick, with 4 in each, at its crystal's own lattice, doped with 1 × (1 La for Hf and 1 F for O) in the cell. What changes is the phase and its face.", "A free film of a compound in the phase polar orthorhombic (Pca2₁) with (100) faces, 6 layers of cations thick, in a 1×2 cell, at its crystal's own lattice, bare, doped with 1 × (1 La for the host's cation and 1 F for O) in the cell. What changes is the compound."], "method": "Plane-wave PAW DFT in VASP 6.6.1, with static nuclei and a 600 eV cutoff, on a neutral periodic film of Zr12Hf11LaO47F with 14 Å of vacuum and a dipole correction. It was cut from the crystal's r²SCAN+rVV10 structure (indexed on a cell of 5.248, 5.039 and 5.061 Å at 90.0°, 90.2° and 90.0°), with a face of 5.039 × 10.123 Å at 90.0°. Hf and Zr fill alternate planes, which cross the film. Energies are on a 2×1 k-mesh that is shifted off Γ. Levels are on a 2×1 one with Γ, which can miss a band's edge, and so are HSE06's energies, as differences from r²SCAN+rVV10's. One-shot HSE06 is HSE06's energy and levels on r²SCAN+rVV10's orbitals, without self-consistency. There is no vibrational energy, substrate or electrode. The cell has 24 cation sites, 4 in each layer, so the dopants aren't dilute. At each depth the learned potential PET-MAD, with an electrostatic term of ours, searched their sites and surroundings, from the undoped film's r²SCAN+rVV10 structure. The dopants stay in the named layers of cations, or for an anion beside them, and anything that only balances their charge may lie about a layer further. The middle is only 2 layers under a face's, so it isn't the bulk. It is both central layers, which dopants may share, so the sign of the vacuum's step there can depend on which the search took. A dopant may also take a Zr's place, and that Zr then takes a nearby Hf's in its layer. r²SCAN+rVV10 relaxed the lowest few, with every atom free and steps from PET-MAD, and the other functionals' values are single points on the lowest that keeps the phase, or failing that the lowest. For the solution energy the undoped film takes up 1 cation of hexagonal La2O3 and 1 HF and gives off 1 cation of monoclinic HfO2 and 0.5 H2O, with molecules as free ones at 0 K. By our own mark, a doped film keeps its phase if the bonds of the half of its cations that lie furthest from the dopants are, as vectors, within 0.16 Å of the undoped film's on average.", "known_errors": ["r²SCAN+rVV10's segregation energies, against 4 estimated from annealed surfaces (Y in ZrO2 and Al2O3, Ca in MgO and Mg in Al2O3): 143% off on average (our mark is 50%), and 3 are too large in size; 4 of 4 have the right sign. This missed our marks. Their trends across dopants, and the solution energies, are unchecked.", "The crystals' ionisation energies in HSE06, one-shot or self-consistent, against 9 from photoemission on oxides and GaN: 7% off on average (our mark is 10%), and 3 are too large in size; the changes between them are 71% off (mark 50%), and 24 of 27 go the right way. This missed our marks.", "A search with twice the effort, from another seed, found a lower form, by over 0.05 eV a cell, in 3 of 35 of the dopants' depths that keep their phase. The largest gain was 1.05 eV a cell, or 70% of their mean solution energy.", "In PBEsol, Quantum ESPRESSO's energies for each area differ from VASP's by 1.1% on average, in 82 of our bare films.", "On average over the 306 of our bare Hf0.5Zr0.5O2 films that had both, one-shot HSE06 differs from self-consistent HSE06 by 0.2% in the energy for each area, +0.05 eV (+0.6%) in the ionisation energy and +0.13 eV (+2.4%) in the gap.", "A dopant's own empty level may be further off. One-shot gaps are wider than self-consistent ones by 10% in TiO2, 32% in CeO2, and within 5% of them in our other compounds that had both.", "A doped film often has several nearly tied forms, and which is lowest can change the vacuum's step by 1 eV, or as much as its whole size."], "doubts": ["Some of these results are doubtful; see the notes after them."], "thickness_at_the_crystal's_density_nm": 1.57, "segregation_energy_eV_per_La": {"about": "The film's energy with the dopants there, over that with them in its middle.", "in the top layer": {"r²SCAN+rVV10": -2.311, "r²SCAN": -2.25, "PBEsol": -2.077, "LDA": -2.081, "one-shot HSE06": -2.215, "methods_agree_on_the_sign": "yes"}, "in the second layer": {"r²SCAN+rVV10": -0.459, "r²SCAN": -0.437, "PBEsol": -0.589, "LDA": -0.644, "one-shot HSE06": -0.509, "methods_agree_on_the_sign": "yes"}}, "about_the_edges": "Against the vacuum beside each face. The film's own edges are its last filled and first empty levels, wherever in the film they lie.", "the_undoped_film's_own_edges_eV": {"r²SCAN+rVV10": {"top": {"ionisation_energy": 7.39, "electron_affinity": 3.5}, "bottom": {"ionisation_energy": 7.58, "electron_affinity": 3.69}, "gap": 3.89}, "one-shot HSE06": {"top": {"ionisation_energy": 8.16, "electron_affinity": 3.04}, "bottom": {"ionisation_energy": 8.35, "electron_affinity": 3.23}, "gap": 5.12}}, "about_the_sites": "Coordinations are Hoppe's effective ones, with their weighted bond lengths, and charges are Bader's.", "with_the_dopants": {"in the top layer": {"search": "PET-MAD relaxed 574 starts, of which 12 left the phase, and r²SCAN+rVV10 relaxed 4. Of PET-MAD's starts, 2 came from the forms that like dopants or hosts take. The others ended -0.26 (out of the phase), +0.02 and +0.11 eV from this one.", "r²SCAN+rVV10_change_in_the_bonds_far_from_them_A": 0.01, "that_change_in_each_layer_from_the_top_A": [0.32, 0.12, 0.03, 0.01, 0.01, 0.0], "solution_energy_eV_per_La": {"r²SCAN+rVV10": -2.561, "r²SCAN": -2.475, "PBEsol": -2.323, "LDA": -2.599, "one-shot HSE06": -2.426, "methods_agree_on_the_sign": "yes"}, "change_from_the_undoped_film_in_the_top's_vacuum_over_the_bottom's_eV": {"r²SCAN+rVV10": -0.88, "r²SCAN": -0.88, "PBEsol": -0.84, "LDA": -0.85}, "the_film's_own_edges_eV": {"r²SCAN+rVV10": {"top": {"ionisation_energy": 6.51, "electron_affinity": 2.35}, "bottom": {"ionisation_energy": 7.58, "electron_affinity": 3.43}, "gap": 4.15}, "one-shot HSE06": {"top": {"ionisation_energy": 7.28, "electron_affinity": 1.9}, "bottom": {"ionisation_energy": 8.36, "electron_affinity": 2.98}, "gap": 5.38}}, "r²SCAN+rVV10_sites": [{"what": "La", "depth_under_the_top_layer_A": -0.48, "coordination": 4.0, "bond_A": 2.312, "bader_charge_e": 2.2}, {"what": "F", "depth_under_the_top_layer_A": -1.23, "distances_to_those_before_A": [2.5], "as": "1 F on 2 cations at 2.29 Å, -0.79 e"}]}, "in the second layer": {"search": "PET-MAD relaxed 624 starts, of which 28 left the phase, and r²SCAN+rVV10 relaxed 5. Of PET-MAD's starts, 4 came from the forms that like dopants or hosts take. The others ended +0.19, +0.28, +0.44 and +0.48 eV from this one.", "r²SCAN+rVV10_change_in_the_bonds_far_from_them_A": 0.02, "that_change_in_each_layer_from_the_top_A": [0.57, 0.32, 0.1, 0.03, 0.01, 0.01], "solution_energy_eV_per_La": {"r²SCAN+rVV10": -0.709, "r²SCAN": -0.662, "PBEsol": -0.835, "LDA": -1.162, "one-shot HSE06": -0.719, "methods_agree_on_the_sign": "yes"}, "change_from_the_undoped_film_in_the_top's_vacuum_over_the_bottom's_eV": {"r²SCAN+rVV10": 0.59, "r²SCAN": 0.6, "PBEsol": 0.53, "LDA": 0.53}, "the_film's_own_edges_eV": {"r²SCAN+rVV10": {"top": {"ionisation_energy": 7.98, "electron_affinity": 3.83}, "bottom": {"ionisation_energy": 7.58, "electron_affinity": 3.44}, "gap": 4.15}, "one-shot HSE06": {"top": {"ionisation_energy": 8.75, "electron_affinity": 3.38}, "bottom": {"ionisation_energy": 8.36, "electron_affinity": 2.98}, "gap": 5.38}}, "r²SCAN+rVV10_sites": [{"what": "La", "depth_under_the_top_layer_A": 2.58, "coordination": 6.5, "bond_A": 2.367, "bader_charge_e": 2.16}, {"what": "F", "depth_under_the_top_layer_A": 1.97, "distances_to_those_before_A": [2.35], "as": "1 F on 3 cations at 2.35 Å, -0.82 e"}]}, "in the middle": {"search": "PET-MAD relaxed 575 starts, of which 45 left the phase, and r²SCAN+rVV10 relaxed 3. Of PET-MAD's starts, 3 came from the forms that like dopants or hosts take. The others ended +0.01 and +0.01 eV from this one.", "r²SCAN+rVV10_change_in_the_bonds_far_from_them_A": 0.04, "that_change_in_each_layer_from_the_top_A": [0.01, 0.02, 0.07, 0.2, 0.32, 0.11], "solution_energy_eV_per_La": {"r²SCAN+rVV10": -0.25, "r²SCAN": -0.225, "PBEsol": -0.246, "LDA": -0.517, "one-shot HSE06": -0.211, "methods_agree_on_the_sign": "yes"}, "change_from_the_undoped_film_in_the_top's_vacuum_over_the_bottom's_eV": {"r²SCAN+rVV10": 0.35, "r²SCAN": 0.35, "PBEsol": 0.31, "LDA": 0.32}, "the_film's_own_edges_eV": {"r²SCAN+rVV10": {"top": {"ionisation_energy": 7.65, "electron_affinity": 3.5}, "bottom": {"ionisation_energy": 7.49, "electron_affinity": 3.35}, "gap": 4.14}, "one-shot HSE06": {"top": {"ionisation_energy": 8.41, "electron_affinity": 3.04}, "bottom": {"ionisation_energy": 8.26, "electron_affinity": 2.88}, "gap": 5.38}}, "r²SCAN+rVV10_sites": [{"what": "La", "depth_under_the_top_layer_A": 7.97, "coordination": 7.4, "bond_A": 2.388, "bader_charge_e": 2.17}, {"what": "F", "depth_under_the_top_layer_A": 8.8, "distances_to_those_before_A": [2.31], "as": "1 F on 3 cations at 2.24 Å, -0.80 e"}]}}, "r²SCAN+rVV10_structure_with_the_dopants_in_the_top_layer": {"cell_A": [[5.039, 0.0, 0.0], [0.0, 10.123, 0.0], [0.0, 0.0, 29.5]], "fractional_positions": {"F": "0.5553 0.4469 0.7629", "O": "0.8665 0.7385 0.7554; 0.4313 0.9699 0.7534; 0.0437 0.2526 0.7502; 0.9265 0.0234 0.6946; 0.9793 0.5118 0.6927; 0.5024 0.2293 0.6855; 0.4611 0.7366 0.6803; 0.5065 0.4780 0.6696; 0.4526 0.9901 0.6650; 0.9461 0.7766 0.6588; 0.9825 0.2601 0.6574; 0.0649 0.5351 0.6049; 0.0509 0.0260 0.6032; 0.5347 0.2367 0.5929; 0.5415 0.7332 0.5907; 0.5378 0.4867 0.5806; 0.5316 0.9867 0.5793; 0.0649 0.2837 0.5665; 0.0659 0.7803 0.5650; 0.9439 0.5351 0.5151; 0.9429 0.0360 0.5148; 0.4692 0.2357 0.5022; 0.4684 0.7359 0.5013; 0.4702 0.4875 0.4912; 0.4689 0.9876 0.4908; 0.9386 0.2845 0.4761; 0.9374 0.7851 0.4757; 0.0609 0.5362 0.4255; 0.0587 0.0360 0.4252; 0.5335 0.2376 0.4131; 0.5346 0.7374 0.4127; 0.5332 0.4888 0.4003; 0.5317 0.9889 0.4000; 0.0633 0.2836 0.3868; 0.0637 0.7832 0.3865; 0.9549 0.5299 0.3349; 0.9550 0.0297 0.3347; 0.4828 0.2375 0.3254; 0.4824 0.7375 0.3252; 0.4798 0.4884 0.3063; 0.4801 0.9883 0.3060; 0.9608 0.2715 0.2976; 0.9601 0.7717 0.2973; 0.9994 0.5029 0.2426; 0.9996 0.0031 0.2424; 0.4949 0.2349 0.2372; 0.4944 0.7344 0.2371", "La": "0.2465 0.6252 0.7377", "Hf": "0.2480 0.1081 0.7187; 0.7403 0.6111 0.6370; 0.7337 0.1060 0.6338; 0.2643 0.1110 0.5465; 0.2724 0.6088 0.5456; 0.7350 0.1117 0.4566; 0.7363 0.6120 0.4565; 0.2653 0.1146 0.3665; 0.2667 0.6143 0.3665; 0.7414 0.6192 0.2749; 0.7418 0.1192 0.2749", "Zr": "0.7045 0.8682 0.7154; 0.7818 0.3524 0.7137; 0.2736 0.3684 0.6268; 0.2603 0.8535 0.6244; 0.7411 0.3608 0.5359; 0.7388 0.8611 0.5354; 0.2654 0.3620 0.4463; 0.2655 0.8622 0.4460; 0.7427 0.3642 0.3566; 0.7426 0.8641 0.3565; 0.2567 0.3640 0.2676; 0.2567 0.8639 0.2674"}}, "notes_on_the_results": {"doubts": ["The film with the dopants in the top layer is only metastable. Another, in which the bonds far from them change by 0.44 Å, lies 0.26 eV a cell lower in r²SCAN+rVV10. No barrier towards the lower film was calculated, so this one may only rest on a shoulder on the way there.", "The undoped film may have such a lower form too, whether or not its own record has found one, so this doesn't show that the dopants cause it."]}, "run_times": ["a crystal's r²SCAN+rVV10 relaxation in VASP, with steps from PET-MAD, 2 runs (12 atoms): 281 to 473 s each on 16 vCPUs (AMD EPYC, Intel Xeon).", "a search of the faces with the learned potential PET-MAD, 4 runs (36 to 72 atoms): 195 to 496 s each on 16 vCPUs (AMD EPYC, Intel Xeon).", "a film's r²SCAN+rVV10 relaxation in VASP, with steps from PET-MAD, 17 runs (36 to 72 atoms): 745 to 3,857 s each on 16 vCPUs (AMD EPYC, Intel Xeon).", "a search of the dopants' sites with the learned potential PET-MAD, 12 runs (72 atoms): 220 to 1,353 s each on 32 vCPUs (AMD EPYC, Intel Xeon).", "a search of the dopants' sites with the learned potential PET-MAD, 4 runs (72 atoms): 27 to 155 s each on 8 vCPUs (AMD EPYC, Intel Xeon).", "a film's single points in VASP, in r²SCAN+rVV10, r²SCAN, PBEsol and the LDA, with Bader's charges by critic2, 4 runs (72 atoms): 1,575 to 2,562 s each on 16 vCPUs (AMD EPYC, Intel Xeon).", "a film's one-shot HSE06 single point in VASP, after one in r²SCAN+rVV10, 4 runs (72 atoms): 1,021 to 1,457 s each on 16 vCPUs (AMD EPYC, Intel Xeon).", "a crystal's single points in VASP, in r²SCAN+rVV10, r²SCAN, PBEsol and the LDA, with Bader's charges by critic2, 2 runs (5 to 24 atoms): 186 to 302 s each on 8 vCPUs (AMD EPYC).", "a crystal's one-shot HSE06 single point in VASP, after one in r²SCAN+rVV10 (24 atoms): 170 s on 16 vCPUs (AMD EPYC).", "a crystal's r²SCAN+rVV10 relaxation in VASP, with steps from PET-MAD (5 atoms): 461 s on 8 vCPUs (AMD EPYC).", "a crystal's one-shot HSE06 single point in VASP, after one in r²SCAN+rVV10, 2 runs (5 to 12 atoms): 135 to 155 s each on 8 vCPUs (AMD EPYC).", "a crystal's single points in VASP, in r²SCAN+rVV10, r²SCAN, PBEsol and the LDA, with Bader's charges by critic2 (12 atoms): 176 s on 16 vCPUs (AMD EPYC).", "a molecule's r²SCAN+rVV10 relaxation in VASP, and its single points in the other functionals, 2 runs (2 to 3 atoms): 457 to 496 s each on 16 vCPUs (AMD EPYC)."]}